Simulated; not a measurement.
{"formula": "InSb2Se", "space_group": "C2/m", "property": "relaxed structure and formation energy", "method": {"name": "r²SCAN+rVV10", "program": "dft", "known_error": "On layered crystals in our tests, it missed measured formation enthalpies by 0.08 eV per atom and volumes by 1.9% on average. Its competing phases and elements may have used any of our builds. Put on one zero, their energies agreed within 0.13 meV per atom in nine of ten, but about one magnetic run in fifty ended in another state."}, "notes": ["The values with spin–orbit coupling rest on a further run, with no atom moved. All the others leave it out.", "The hull is built from a list of measured and predicted phases of these elements, in the same method. Most of those were relaxed by a learned potential and then loosely by DFT, which in a few left the potential's cell as it was.", "A label such as Sb1 counts that element's sites, in the structure's order.", "The formation energy is relative to fcc In, rhombohedral Sb and trigonal Se.", "Our list of phases has no other structure of this formula, so none was compared."], "caution": "Some of these results are doubtful; see the notes after them.", "values": {"formation_energy_eV_per_atom": -0.264, "energy_above_hull_meV_per_atom": 63, "cohesive_energy_eV_per_atom": 3.0, "band_gap_eV": 0.0, "states_at_fermi_level_per_eV_per_atom": 0.015, "unenhanced_sommerfeld_coefficient_mJ_per_K2_per_mol_of_atoms": 0.04, "density_g_per_cm3": 5.81, "volume_Å3_per_atom": 31.23, "magnetic_order": "none", "formation_energy_with_spin_orbit_eV_per_atom": -0.263, "band_gap_with_spin_orbit_eV": 0.0, "states_at_fermi_level_with_spin_orbit_per_eV_per_atom": 0.02, "dimensions_of_bonding": 2, "is_polar": false, "nearest_neighbours_Å": {"In–Se": 2.68, "Sb–Sb": 2.84, "In–Sb": 2.85}, "neighbours": {"In": "3 Se (2 at 2.68 and 1 at 2.69 Å) and 1 Sb at 2.85 Å [InSe₃Sb, with angles of 94, 102, 107 and 146°]", "Sb1": "1 In at 2.85 Å and 2 Sb at 2.86 Å", "Sb2": "3 Sb (1 at 2.84 and 2 at 2.86 Å) [trigonal pyramid]", "Se": "3 In (2 at 2.68 and 1 at 2.69 Å) [SeIn₃ trigonal pyramid]"}, "shortest_distances_of_other_pairs_Å": {"In–In": 3.67}, "lowest_mixture_of_other_formulas": [{"formula": "InSe", "space_group": "R3m", "share_of_atoms": 0.5, "formation_energy_eV_per_atom": -0.654, "structure_is_from": "the Materials Project"}, {"formula": "Sb", "share_of_atoms": 0.5}], "energy_above_that_mixture_meV_per_atom": 63}, "structure": {"cell": {"a": 14.189, "b": 4.156, "c": 9.958, "beta": 121.7}, "sites": [["In", "4i", 0.1272, 0, 0.3783], ["Sb", "4i", 0.1038, 0, 0.8518], ["Sb", "4i", 0.3851, 0, 0.9432], ["Se", "4i", 0.3334, 0, 0.4295]], "relaxed_in": "r²SCAN+rVV10", "before_relaxation": {"source": "a calculated one from the Alexandria database", "space_group": "P-1", "cell": {"a": 4.178, "b": 7.497, "c": 9.268, "alpha": 85.09, "beta": 76.99, "gamma": 88.14}, "sites": [["In", "2i", 0.1822, 0.1301, 0.1193], ["Sb", "2i", 0.0419, 0.3356, 0.3756], ["Sb", "2i", 0.4583, 0.1704, 0.5611], ["Se", "2i", 0.2326, 0.779, 0.0623]]}}, "notes_on_the_results": {"notes": ["A learned potential took the relaxation's first steps, and DFT finished it. Its relaxation looked for no distortion of lower symmetry, except any that an order of spins or orbitals brings. A separate calculation of its harmonic phonons, in the same method, gave an imaginary mode. That may mean that the crystal would distort at 0 K, but in a metal or a magnet it can also be only an error of that calculation. These values are for the structure as given.", "The states at the Fermi level are averaged over about 0.1 eV. The mesh of k-points doesn't resolve so few, so they and the Sommerfeld coefficient are only rough.", "The crystal's relaxation moved far from the starting structure.", "The crystal's relaxation began in space group P-1 with 8 atoms in the primitive cell, and ended within 0.03 Å of the higher symmetry of space group C2/m.", "Through its 3 Se, In shares edges with 2 In, and corners with 2 In (In–Se–In 102°). That count leaves out Sb.", "The strongest bonds, judged by their lengths, form layers, and the shortest contact between those is Sb–Sb at 3.60 Å.", "No moments survive from a start with parallel spins.", "Any gap is under 0.05 eV, as the valence and conduction bands touch or nearly do. They are at most 0.01 eV apart.", "With spin–orbit coupling it has no gap, as the valence and conduction bands overlap by at least 0.02 eV. Without it there is none, as they touch.", "Its bands, in r²SCAN+rVV10, touch or overlap only slightly, and that functional can close a real gap."]}, "run_times": {"relaxation_and_ground_state": ["The learned potential PET-MAD, first guess at the structure, which DFT may not use (8 atoms): 11 s on 4 vCPUs (AMD EPYC).", "r²SCAN+rVV10 single point, 3 runs (8 atoms): from 9 s (60 k-points, light settings) to 19 s (40 k-points, spin-polarised) on 4 vCPUs (Intel Xeon 6975P-C), summing to 38 s.", "r²SCAN+rVV10 relaxation, 2 runs (8 atoms): 42 s (84 k-points, 6 steps) and 53 s (72 k-points, 16 steps) on 4 vCPUs (Intel Xeon 6975P-C).", "r²SCAN+rVV10 relaxation (8 atoms, 160 k-points, 9 steps): 20 s on 16 vCPUs (AMD EPYC).", "r²SCAN+rVV10 single point with band energies (8 atoms, 108 k-points, bands at 287 k-points): 3 s on one H100 GPU.", "r²SCAN+rVV10 single point with band energies, 2 runs (8 atoms, 108 k-points): 11 s (bands at 15 k-points) and 18 s (bands at 30 k-points) on 4 vCPUs.", "r²SCAN+rVV10 single point with density of states (8 atoms, 84 k-points, 672-point k-mesh for the density of states): 6 s on one H100 GPU.", "r²SCAN+rVV10+SOC single point with density of states (8 atoms, 84 k-points, 672-point k-mesh for the density of states): 17 s on one H100 GPU.", "r²SCAN+rVV10+SOC single point with band energies (8 atoms, 84 k-points, bands at 15 k-points): 13 s on 16 vCPUs (AMD EPYC).", "Together these used 20 vCPU-minutes and 26 s of an H100."]}}